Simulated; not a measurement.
{"formula": "ZnZr6N4", "space_group": "Cmcm", "property": "plasma frequency and Fermi velocity", "method": {"name": "r²SCAN", "program": "The DFT code and BoltzTraP2 26.3.1", "known_error": "In our tests on 28 metals, its plasma frequencies missed the measured ones by 13% in the median and were mostly too high, most of all in the magnets Fe and FeSn, at 1.7 and 2.6 times the measured."}, "notes": ["BoltzTraP2 interpolated the bands from 342 irreducible k-points. The sums over the Fermi surface are at 300 K, without spin–orbit coupling. The plasma frequency is Drude's, unscreened. All electrons are taken to have one mean free path λ, which isn't calculated. Correlations that make electrons heavier are left out."], "values": {"plasma_frequency_eV": 3.15, "rms_fermi_velocity_1e5_m_per_s": 4.01, "resistivity_times_mean_free_path_1e-16_ohm_m2": 21.9, "lowest_plasma_frequency_eV": 2.01, "highest_plasma_frequency_eV": 3.65, "resistivity_times_mean_free_path_along_best_axis_1e-16_ohm_m2": 17.1, "resistivity_times_mean_free_path_along_worst_axis_1e-16_ohm_m2": 44.4}, "structure": {"cell": {"a": 3.319, "b": 11.044, "c": 17.141}, "sites": [["Zn", "4c", 0, 0.1588, 0.25], ["Zr", "4a", 0, 0, 0], ["Zr", "4c", 0, 0.8509, 0.25], ["Zr", "8f", 0, 0.2774, 0.0799], ["Zr", "8f", 0, 0.4631, 0.6497], ["N", "8f", 0, 0.0937, 0.6206], ["N", "8f", 0, 0.3617, 0.539]], "relaxed_in": "r²SCAN", "starting_structure": "a calculated one from the Alexandria database"}, "ground_state": {"method": "r²SCAN", "program": "dft", "energy_above_hull_meV_per_atom": 18, "magnetic_order": "none"}, "notes_on_the_results": {"notes": ["The plasma frequency is 3.65 eV along a, 3.52 along c and 2.01 along b, with a root mean square of 3.15. On their own k-mesh, these sums have 0.34 states per eV and atom at the Fermi level.", "The resistivity times λ is 17.1 × 10⁻¹⁶ Ω m² along a, 17.9 along c and 44.4 along b, with a harmonic mean of 21.9."]}, "run_times": {"this_property": ["r²SCAN single point with band energies, 5 runs (22 atoms, 160 k-points): from 21 s (bands at 72 k-points) to 66 s (bands at 320 k-points) on 16 vCPUs, summing to 3.3 min.", "BoltzTraP2, band interpolation and Boltzmann transport, 3 runs (22 atoms): from 3 s (8 bands, 72 irreducible k-points) to 5 s (9 bands, 342 irreducible k-points) on 4 vCPUs (AMD EPYC), summing to 11 s.", "Together these used 54 vCPU-minutes."]}}